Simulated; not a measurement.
{"property": "core-level binding energies and their shifts (XPS)", "surface": "hydroxylated monoclinic ZrO₂(-111), with 4.5 bridging OH per nm²", "species": "HI (hydrogen iodide), after a reaction on the surface. It is split into I (bonded to the surface's Zr) and H (bonded to the surface's O). Within the adsorbate 1 I–H bond opened. Within the slab 1 Zr–O bond opened.", "structure_from": "r²SCAN+rVV10 in our DFT code relaxed it, after a search with a learned potential. That search was for the whole adsorbate and met this product on the way, so other products may lie lower, and the barrier to it wasn't calculated. In that functional it lies at -1.90 eV from the clean slab and the free adsorbate.", "series": ["Core levels of the products of the adsorption of the hydrogen halides on hydroxylated monoclinic ZrO₂(-111), with 4.5 bridging OH per nm², changing the halogen", "Core levels of the products of the adsorption of HI on hydroxylated crystalline oxides, changing the oxide"], "slab": "The slab was cut from the bulk crystal, with 3 trilayers, of which the lowest is held. Water was split on it, at places that were sought with the learned potential PET-MAD and ranked in r²SCAN+rVV10. Its back has the same ending, which is held too. Here its cell has 13 H, 78 O, 36 Zr and I in all, on 1.33 nm², which makes 0.75 of the added species per nm². Every OH bridges two Zr, whereas half of those on the like face of HfO₂ are terminal, so the two differ in their sites as well as their cation.", "definition": "A binding energy is the energy that takes one electron out of that atom's core shell, with the other electrons relaxed and the nuclei held, as in the main line of an X-ray photoelectron spectrum (XPS). It counts from the clean face's vacuum level, with the substrate's own lines held where they are on the clean face, as spectra are aligned in practice. A measured spectrum counts from the sample's Fermi level, and so lies several eV lower, so it's the distances between the lines here, the substrate's included, that compare with one. A shift is this line less the other, so that a positive one is a higher binding energy. Its initial-state part is the change in the depth of the shell's Kohn–Sham level without a hole, and its final-state part is the rest, which is negative where the hole is better screened. Satellites, multiplets and vibrations are left out.", "method": "Plane-wave PAW DFT in VASP 6.6.1, in r²SCAN, HSE06 and PBEsol, all on that one structure, with a cutoff of 450 eV, real-space projectors, Gaussian smearing of 0.05 eV, the Γ point, and the Coulomb kernel cut off across the vacuum. The PAW files are H, O, Zr_sv and I. Each energy is the difference of two self-consistent total energies, with and without the hole (ΔSCF). The hole is spherical and has no spin, and the rest of the core is frozen. The runs have no spin. The electron leaves the slab. Our own classical correction turns the thin slab, with a hole in every cell, into a thick solid with one hole. It treats the hole as a charge in a layered dielectric (after Komsa and Pasquarello, Phys. Rev. Lett. 110, 095505, 2013), whose permittivity is the slab's own answer to a field in r²SCAN. With a hole the bands' fillings are held, with few or no empty bands, so VASP's warnings of too few bands and of their order are expected. The energy is minimised until a step gains under 3 meV, or for at most 16 steps (twice, if those still gain over 30), in PBEsol from the ground state's orbitals, and then in each other functional from the last one's. That aims at the state which grows out of the ground state, though where the hole pulls an empty level down, electrons can drift into it. Charges are Bader's, from critic2, and count the hole's own. They're only a rough guide to a shift, since a hole makes its atom's basin swell, and the border between two atoms of one element moves easily. So a species' gain of Bader electrons overstates what the hole draws from the slab, most of all where its atom is bonded to the surface. A bond here is a distance within about 0.4 Å of the sum of two covalent radii.", "scale": "The calculation gives only differences, so each functional is made to match one measured line of each element, which no shift depends on: I 3d5/2 at 627.56 eV in HI gas (as given by Beach, 1985); Zr 3d5/2 at 178.8 eV from the Fermi level in zirconium (as given by the X-Ray Data Booklet), with HSE06 made to match r²SCAN on ZrCl4 gas instead; O 1s at 539.9 eV in H2O gas (as given by Ozaki et al., 2016). ", "known_errors": "Our lab check was on OH, water and small molecules on oxides, half of them on TiO₂. r²SCAN missed 14 measured shifts between two lines of one element in one sample by 0.30 eV on average, or 11% of their mean size (HSE06 by 0.31 eV and PBEsol by 0.29 eV), and by 1.1 at most, and had the right sign in 14 of the 14 of 0.2 eV or more. It missed 4 distances between lines of unlike elements by 0.34 eV on average, or 0.16% (HSE06 by 0.26 eV and PBEsol by 0.53 eV), and by 0.5 at most. That met our own marks. It had no case like this one, with such a species on this sort of substrate, so these values' errors may be larger. A transition metal's own line in a compound is less sure: r²SCAN missed 6 measured shifts of Ti, Cr, Fe and Co between gases by 0.45 eV on average, or 18% (HSE06 by 0.30 eV). The scale of Zr is set in a metallic crystal, and carries over to other materials less well. On such scales r²SCAN's binding energies of gases were off from measurements by -0.1 to +0.1 eV for Sn, -1.2 to -0.3 eV for Ti, -1.1 to -0.3 eV for Cr, +0.3 to +0.4 eV for Fe and +0.2 to +0.9 eV for Co (at most 0.3%), and no other element was tested. A distance between such a line and another element's has that error too, and shifts between like compounds should be surer. On the molecules by which we chose the PAW files, r²SCAN's shifts differed on average from those of all-electron PySCF, whose whole core relaxes, by 0.05 eV for I (1%; 3 molecules; 0.32 eV in the final-state part alone), 0.05 eV for Zr (2%; 4 molecules; 0.05 eV in the final-state part alone) and 0.03 eV for O (2%; 8 molecules; 0.05 eV in the final-state part alone). In tests on a few insulators and semiconductors, a line moved by 0.03 eV on average and 0.16 at most with the holes twice as far apart, at the same coverage (21 holes, in PBEsol); by 0.03 eV on average and 0.10 at most with a thicker slab (9 holes, in PBEsol); by 0.01 eV on average and 0.08 at most with a finer k-mesh (15 holes, in PBEsol); by 0.03 eV on average and 0.13 at most with a cutoff of 600 eV and exact projectors (9 holes, in r²SCAN). Between our thin slabs of one compound, the distance of the substrate's own lines from each other varies by up to about 0.4 eV (0.7 in SrTiO₃). No shift of a surface species from a free molecule was checked against measurements, and such a one also has the error of the face's vacuum level. The lines are for this coverage, and include the field of the species in the other cells. In three PBEsol tests outside metals, a quarter of the coverage moved a line by 0.14 to 0.37 eV, or 14 to 27% of the species' change to the vacuum level. A line also depends on its structure: bonds 0.02 Å shorter moved one molecule's Hf 4f by 0.22 eV.", "substrate": {"about": "Its own lines are of a hole on one atom near the clean slab's middle, which is only 5 Å under its outermost atoms, moved by their initial-state shifts to the mean of that element's atoms there.", "binding_energy_eV": {"Zr 3d5/2": {"r²SCAN": 186.1, "HSE06": 186.12, "PBEsol": 185.78}, "O 1s": {"r²SCAN": 534.66, "HSE06": 534.63, "PBEsol": 534.83}}, "standard_deviation_of_those_atoms'_levels_in_r²SCAN_eV": {"Zr": 0.05, "O": 0.22}, "electronic_permittivity_in_the_slab's_middle_in_r²SCAN": 4.9, "change_of_the_vacuum_level_from_the_clean_face's_in_r²SCAN_eV": 0.46}, "lines": [{"line": "I 3d5/2", "atom": "I1", "which_is": "I, bonded to Zr of the surface", "atoms_like_it_with_itself": 1, "bond_lengths_ang": {"surface Zr": [3.06]}, "hydrogen_bonds": ["accepted from O, 2.76 Å from the H", "accepted from O, 2.50 Å from the H"], "height_over_the_clean_face's_outermost_heavy_atom_ang": 1.3, "binding_energy_eV": {"r²SCAN": 623.7, "HSE06": 623.71, "PBEsol": 623.79}, "shifts": [{"from": "free HI's I bonded to H", "eV": {"r²SCAN": -3.86, "HSE06": -3.85, "PBEsol": -3.77}, "initial-state_part_in_r²SCAN_eV": -1.69, "final-state_part_in_r²SCAN_eV": -2.17}], "in_r²SCAN": {"bader_charge_without_and_with_the_hole_e": [-0.69, 0.06], "species'_gain_of_bader_electrons_with_the_hole": 0.25, "correction_for_the_hole's_images_already_included_eV": 2.58}}, {"line": "Zr 3d5/2", "atom": "Zr2", "which_is": "surface Zr bonded to 6 O, and to I of the species", "atoms_like_it_with_itself": 1, "bond_lengths_ang": {"O": [2.07, 2.11, 2.13, 2.17, 2.19, 2.25], "species I": [3.06]}, "height_over_the_clean_face's_outermost_heavy_atom_ang": -1.7, "binding_energy_eV": {"r²SCAN": 186.14, "HSE06": 186.16, "PBEsol": 185.82}, "shifts": [{"from": "the substrate's own line", "eV": {"r²SCAN": 0.03, "HSE06": 0.04, "PBEsol": 0.03}, "initial-state_part_in_r²SCAN_eV": 0.1, "final-state_part_in_r²SCAN_eV": -0.07}], "in_r²SCAN": {"bader_charge_without_and_with_the_hole_e": [2.59, 2.59], "correction_for_the_hole's_images_already_included_eV": 2.27}}, {"line": "O 1s", "atom": "O3", "which_is": "surface O bonded to 2 H and Zr", "atoms_like_it_with_itself": 1, "bond_lengths_ang": {"H": [0.97, 0.98], "Zr": [2.32]}, "hydrogen_bonds": ["donated to I, 2.50 Å from the H"], "height_over_the_clean_face's_outermost_heavy_atom_ang": 1.0, "binding_energy_eV": {"r²SCAN": 538.3, "HSE06": 538.33, "PBEsol": 538.2}, "shifts": [{"from": "the substrate's own line", "eV": {"r²SCAN": 3.64, "HSE06": 3.69, "PBEsol": 3.37}, "initial-state_part_in_r²SCAN_eV": 1.78, "final-state_part_in_r²SCAN_eV": 1.86}], "in_r²SCAN": {"bader_charge_without_and_with_the_hole_e": [-1.33, -0.9], "correction_for_the_hole's_images_already_included_eV": 2.53}}], "agreement_of_the_functionals": {"shifts_whose_sign_they_agree_on": 2, "shifts_whose_sign_they_disagree_on": 0, "other_shifts_within_0.1_eV_of_zero_in_one_or_more": 1, "their_mean_span": "0.14 eV, or 6% of the shifts' mean size"}, "clean_face's_top_atoms'_binding_energies_in_r²SCAN_eV": ["O bonded to H and 2 Zr, 0.0 Å deep: 535.68", "O bonded to H and 2 Zr, 0.3 Å deep: 536.22", "Zr bonded to 7 O, 1.2 Å deep: 186.55", "O bonded to 3 Zr, 1.2 Å deep: 534.07", "Zr bonded to 6 O, 1.7 Å deep: 185.88", "O bonded to 4 Zr, 2.6 Å deep: 534.58", "Zr bonded to 7 O, 2.0 Å deep: 186.24", "O bonded to 3 Zr, 1.8 Å deep: 534.34", "O bonded to 3 Zr, 2.8 Å deep: 534.17"], "structure": {"about": "In Å, with z along the outward normal. The atoms with lines are numbered, and the rest of the species and the slab's nearest atoms follow.", "cell_ang": [[11.97, 0.0, 0.0], [-4.981, 11.115, 0.0], [0.0, 0.0, 22.0]], "atoms": ["I1 0.00 0.00 0.00", "Zr2 0.32 0.09 -3.05", "O3 2.91 1.73 -0.34", "H 2.42 2.56 -0.25", "H 2.28 1.03 -0.06", "O -1.65 -0.52 -2.84", "O 0.73 -1.87 -3.68", "O -0.78 1.92 -2.91", "O 2.36 -0.31 -2.41", "O 1.56 1.70 -3.86", "O -0.08 0.07 -5.26", "Zr 3.36 1.64 -2.61", "O 2.26 3.51 -2.23", "H 5.46 1.04 -0.91", "H -0.84 -2.42 -1.04", "O 5.06 0.58 -1.66", "O 4.79 3.25 -2.53", "Zr -2.80 1.31 -2.99", "Zr 1.05 -1.78 -5.79", "Zr 0.44 3.56 -3.30", "Zr 2.84 -2.32 -2.96", "Zr 1.24 1.62 -6.08", "O 2.37 -0.20 -5.92"]}, "run_times": ["the ground state of a slab in VASP, in PBEsol and then r²SCAN and then HSE06, with its answer to a field (128 atoms): 3,509 s on 16 vCPUs (AMD EPYC).", "a core hole of a slab in VASP, in PBEsol and then r²SCAN and then HSE06, 3 runs (128 atoms): 1,560 to 2,199 s each on 16 vCPUs (AMD EPYC, Intel Xeon)."]}